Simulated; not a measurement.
{"material": "amorphous Hf₉₃La₇ oxide", "family": "amorphous high-κ oxides", "design": {"base": "Hf", "second": "La", "second_percent": 7, "third": null, "third_percent": 0, "fourth": null, "fourth_percent": 0, "nitrogen": 0}, "nominal_atomic_percent": {"Hf": 31.37, "La": 2.36, "O": 66.27}, "method": "One cell of this glass, which learned potentials quenched from the melt and DFT then relaxed. One cell's values scatter about the glass's. Springs kept the hot anions from pairing. So fast a quench leaves more disorder than a real glass has, and the composition may really crystallise or unmix. VASP then calculated the cells in r²SCAN+rVV10 at one k-point, without spin. A cell counts as relaxed if no force is over 0.15 eV/Å. A learned potential proposes how the ions follow a strain or a field, and directions in which it slides are pinned. That can leave one cell's modulus a fifth too high. The moduli are Voigt's averages, an upper bound. Neighbours are counted within 1.32 times the cation's usual distance to its three nearest anions, and their means are over the cations. The mean bond length averages each kind of bond's median. The formation energy is from the elements' crystals and molecules, whose runs had their own cutoff and k-meshes, with no correction. The electrons' responses are plain r²SCAN's. The spectrum is of independent electrons on a finer mesh, with the empty bands raised by HSE06's shift. Tauc's line is fitted where α is 30,000 to 200,000 per cm, and no gap is given where it ends well below the cells' lowest transitions. The index is at 633 nm, from ε∞ in a finite field, with that spectrum's dispersion.", "check_against_measurements": {"summary": "Against measurements on dense films and bulk glasses of oxides and oxynitrides, this method's mean error, and its root-mean-square error in a change, were: density 1% low and 5% (45 cases); Young's modulus 18% low and 21% (29 cases); index 1% high and 3% (34 cases); dielectric constant κ 3% low and 37% (76 cases); Tauc gap 13% low and 23% (31 cases, and 1 with no value). Over amorphous materials of all sorts, they were 1% high and 2% for 50 bond lengths, and 1% high and 13% for 53 coordination numbers. No formation energy or thermal conductivity was compared.", "properties": {"density": {"bar": "met", "least_change_taken_as_resolved": "12%"}, "Young's modulus": {"bar": "missed, with an error in a change of 21% (23% among films), against a bar of 11% and 64% for predicting no change", "least_change_taken_as_resolved": "26%"}, "refractive index": {"bar": "missed, with an error in a change of 4.1% among films, against a bar of 3.5% and 19% for predicting no change", "least_change_taken_as_resolved": "7%"}, "dielectric constant κ": {"bar": "missed, with an error in a change of 37% (45% among films), against a bar of 15% and 90% for predicting no change", "least_change_taken_as_resolved": "57%"}, "Tauc gap": {"bar": "missed, with an error in a change of 23%, against a bar of 9% and 39% for predicting no change", "least_change_taken_as_resolved": "26%"}, "mean bond length": {"bar": "missed, with an error in a change of 2.7% among films, against a bar of 2% and 22% for predicting no change", "least_change_taken_as_resolved": "4%"}, "mean coordination number": {"bar": "missed, with an error in a change of 13% (15% among films), against a bar of 10% and 69% for predicting no change", "least_change_taken_as_resolved": "17%"}}}, "atoms_in_the_cell": {"Hf": 32, "La": 2, "O": 67}, "density_g_per_cm3": 9.195, "youngs_modulus_gpa": 137.944, "mean_coordination": 6.559, "mean_bond_length_angstrom": 2.139, "formation_energy_ev_per_atom": -3.755, "bulk_modulus_gpa": 122.186, "shear_modulus_gpa": 52.577, "failures": [], "structure_from_the_learned_potential": {"cubic_cell_side_angstrom": 10.887, "positions_angstrom": {"Hf": [[10.067, 6.868, 5.032], [2.235, 0.253, 2.972], [0.29, 4.276, 7.943], [7.392, 4.432, 3.385], [8.378, 4.696, 0.179], [5.936, 2.084, 9.427], [4.697, 5.751, 1.881], [6.617, 10.406, 4.135], [3.379, 3.634, 8.053], [7.931, 1.668, 1.327], [9.381, 1.791, 8.964], [5.209, 10.419, 1.22], [6.707, 1.928, 6.45], [5.178, 9.559, 7.563], [5.66, 5.846, 9.249], [8.495, 9.48, 6.624], [0.836, 1.922, 5.613], [4.614, 2.402, 3.776], [4.257, 8.249, 4.523], [1.392, 9.385, 5.878], [2.119, 0.26, 8.764], [7.934, 9.66, 9.737], [10.612, 4.335, 2.606], [1.496, 7.809, 2.478], [8.785, 6.333, 7.991], [2.866, 7.112, 7.474], [10.015, 9.933, 3.519], [1.136, 5.472, 0.005], [3.827, 8.32, 10.328], [5.582, 5.081, 5.982], [0.275, 8.235, 9.593], [0.041, 0.212, 0.487]], "La": [[3.103, 2.865, 0.53], [2.294, 5.028, 4.78]], "O": [[3.431, 8.933, 6.399], [1.252, 8.636, 7.788], [0.575, 0.173, 4.45], [8.519, 7.387, 6.199], [6.816, 5.252, 1.562], [9.017, 10.737, 8.191], [5.773, 0.551, 7.88], [6.032, 9.292, 10.635], [1.949, 3.08, 6.764], [8.815, 3.462, 2.065], [3.742, 9.91, 9.021], [4.913, 3.982, 9.823], [3.476, 9.288, 1.146], [7.243, 3.049, 10.787], [10.057, 5.476, 0.894], [9.334, 8.202, 8.543], [3.479, 6.977, 3.026], [1.647, 0.309, 6.817], [7.669, 6.095, 9.82], [10.503, 7.985, 3.335], [0.936, 7.469, 0.626], [8.243, 9.293, 4.181], [9.159, 5.434, 3.879], [1.881, 5.422, 7.173], [4.775, 7.669, 8.482], [4.081, 6.572, 5.666], [4.208, 3.795, 5.233], [6.862, 5.687, 7.5], [7.039, 8.962, 8.017], [4.297, 5.416, 7.767], [2.4, 7.139, 9.502], [6.545, 2.611, 2.887], [10.094, 5.45, 6.664], [1.815, 4.097, 9.439], [1.261, 7.287, 5.438], [5.048, 6.782, 0.089], [7.63, 2.396, 8.156], [10.405, 2.456, 7.17], [7.01, 3.667, 5.352], [5.037, 1.225, 0.129], [10.289, 9.189, 5.688], [5.477, 1.038, 5.009], [9.492, 0.443, 2.193], [10.813, 6.172, 9.182], [2.999, 5.441, 0.792], [7.551, 0.654, 10.26], [1.627, 1.176, 1.333], [5.324, 9.214, 3.1], [0.955, 5.895, 3.069], [9.639, 1.773, 0.124], [5.911, 5.706, 3.996], [0.36, 3.401, 4.32], [6.909, 0.097, 2.178], [1.021, 3.786, 1.217], [9.565, 3.961, 9.258], [0.479, 1.171, 9.454], [5.252, 3.028, 7.437], [3.332, 1.843, 9.063], [4.145, 3.905, 2.471], [5.85, 9.148, 5.629], [7.869, 0.361, 5.747], [2.565, 1.803, 4.273], [0.762, 9.804, 2.125], [4.111, 0.841, 2.519], [9.713, 9.464, 10.734], [2.521, 9.274, 3.997], [1.383, 9.86, 10.206]]}}, "structure_relaxed_by_dft": {"cubic_cell_side_angstrom": 10.844, "positions_angstrom": {"Hf": [[10.041, 6.84, 5.031], [2.227, 0.257, 2.95], [0.283, 4.226, 7.892], [7.353, 4.426, 3.371], [8.356, 4.68, 0.166], [5.904, 2.085, 9.375], [4.687, 5.748, 1.872], [6.605, 10.382, 4.105], [3.361, 3.619, 7.989], [7.89, 1.669, 1.322], [9.305, 1.763, 8.967], [5.19, 10.346, 1.218], [6.713, 1.917, 6.421], [5.161, 9.507, 7.544], [5.621, 5.854, 9.241], [8.426, 9.417, 6.566], [0.782, 1.901, 5.596], [4.571, 2.384, 3.788], [4.264, 8.218, 4.513], [1.392, 9.365, 5.843], [2.11, 0.249, 8.718], [7.915, 9.606, 9.68], [10.56, 4.339, 2.602], [1.527, 7.798, 2.451], [8.751, 6.297, 7.973], [2.827, 7.068, 7.4], [9.964, 9.886, 3.498], [1.123, 5.437, 10.831], [3.697, 8.302, 10.278], [5.569, 5.075, 5.98], [0.279, 8.203, 9.546], [0.045, 0.214, 0.487]], "La": [[3.112, 2.87, 0.532], [2.3, 4.981, 4.733]], "O": [[3.434, 8.917, 6.361], [1.27, 8.664, 7.773], [0.559, 0.164, 4.43], [8.471, 7.33, 6.172], [6.759, 5.235, 1.546], [8.936, 10.697, 8.126], [5.792, 0.529, 7.842], [6.027, 9.276, 10.575], [1.897, 3.034, 6.747], [8.765, 3.473, 2.053], [3.74, 9.896, 8.999], [4.891, 3.979, 9.793], [3.431, 9.238, 1.186], [7.216, 3.044, 10.734], [10.022, 5.482, 0.892], [9.304, 8.177, 8.492], [3.468, 6.953, 3.03], [1.666, 0.321, 6.766], [7.631, 6.105, 9.8], [10.512, 7.963, 3.348], [0.956, 7.438, 0.61], [8.206, 9.221, 4.176], [9.111, 5.438, 3.854], [1.9, 5.34, 7.137], [4.708, 7.65, 8.467], [4.073, 6.546, 5.66], [4.19, 3.767, 5.281], [6.832, 5.656, 7.495], [7.008, 8.872, 7.989], [4.282, 5.401, 7.748], [2.339, 7.068, 9.428], [6.522, 2.587, 2.878], [10.074, 5.425, 6.625], [1.794, 4.057, 9.398], [1.308, 7.248, 5.494], [4.979, 6.806, 0.098], [7.596, 2.416, 8.127], [10.315, 2.424, 7.13], [6.99, 3.66, 5.323], [5.057, 1.204, 0.136], [10.244, 9.126, 5.678], [5.46, 1.03, 5.005], [9.456, 0.452, 2.178], [10.756, 6.147, 9.124], [2.984, 5.414, 0.786], [7.584, 0.668, 10.191], [1.642, 1.174, 1.303], [5.308, 9.179, 3.083], [0.956, 5.891, 3.07], [9.629, 1.814, 0.15], [5.878, 5.718, 3.988], [0.34, 3.397, 4.306], [6.899, 0.07, 2.15], [1.013, 3.771, 1.22], [9.511, 3.961, 9.218], [0.434, 1.096, 9.39], [5.236, 2.992, 7.421], [3.322, 1.83, 9.029], [4.12, 3.911, 2.513], [5.869, 9.117, 5.613], [7.888, 0.387, 5.665], [2.544, 1.816, 4.249], [0.757, 9.772, 2.107], [4.107, 0.838, 2.514], [9.699, 9.427, 10.682], [2.522, 9.245, 3.978], [1.437, 9.79, 10.189]]}}, "run_times": ["melt and quench on the learned potential PET-MAD-S 1.6 (with VASP's single points, to correct its pressure), 5 runs (98 to 101 atoms): 5,429 to 7,865 s each on 4 vCPUs (AMD EPYC, Intel Xeon).", "r²SCAN+rVV10 relaxation in VASP, 6 runs (98 to 101 atoms): 375 to 1,307 s each on 16 vCPUs (AMD EPYC, Intel Xeon).", "r²SCAN response to a field in VASP, 4 runs (98 to 101 atoms): 1,708 to 3,532 s each on 16 vCPUs (AMD EPYC).", "r²SCAN+rVV10 force constants in VASP, 4 runs (98 to 101 atoms): 823 to 1,773 s each on 16 vCPUs (AMD EPYC, Intel Xeon).", "r²SCAN+rVV10 elastic constants in VASP, with no result: 1,615 s on 16 vCPUs (AMD EPYC).", "HSE06 levels in VASP, 4 runs (98 to 101 atoms): 257 to 376 s each on 16 vCPUs (AMD EPYC, Intel Xeon).", "r²SCAN optical spectrum in VASP, 4 runs (98 to 101 atoms): 678 to 1,251 s each on 16 vCPUs (AMD EPYC, Intel Xeon).", "r²SCAN+rVV10 elastic constants in VASP, 5 runs (98 to 101 atoms): 1,070 to 2,668 s each on 16 vCPUs (AMD EPYC, Intel Xeon).", "melt and quench on the learned potential PET-MAD-S 1.6 (100 atoms): 3,778 s on 4 vCPUs (Intel Xeon)."]}